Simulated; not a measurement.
{"formula": "NiPuF6", "space_group": "R-3", "property": "relaxed structure and formation energy", "method": {"name": "r²SCAN+U (U = 2.4 eV on Ni)", "program": "dft", "known_error": "On oxides and halides with a U in our tests, it missed measured formation enthalpies by 0.03 eV per atom and volumes by 1% on average."}, "notes": ["A learned potential took the relaxation's first steps, and DFT finished it. No distortion of lower symmetry was looked for, except any that an order of spins or orbitals brings, so the crystal may be unstable against one.", "The values with spin–orbit coupling rest on a further run, with no atom moved and the spins started along c. All the others leave it out. With Pa to Cm we haven't tested the coupling's effect on the formation energy against measurement, and it can differ much between functionals and between programs.", "The hull is built from a list of measured and predicted phases of these elements, in the same method. Most of those were relaxed by a learned potential and then loosely by DFT, which in a few left the potential's cell as it was.", "The energies of the metals with a U, and of O₂, F₂ and Cl₂, each have a shift that is fitted to measured formation enthalpies.", "In our tests on fluorides of Cr and Co, the method favoured the metal's higher valence by about 0.2 eV per metal atom, which bears on the energy above the hull.", "The density takes Pu's mass number as 244.", "Our list of phases has no other structure of this formula, so none was compared.", "A partly filled 5f shell has several states in r²SCAN, and a calculation can end in one that is up to 0.1 eV per atom above the lowest, with another gap and another ranking of the magnetic orders.", "The moments on plutonium are the spins alone, without the orbital moment, which opposes the spin and is usually as large or larger. The real moments on plutonium, and their order, may be quite different, or they may vanish.", "Plutonium has no stable isotope, so this crystal is radioactive.", "r²SCAN+U can choose the wrong magnetic order, or give one to a crystal that really has none."], "values": {"formation_energy_eV_per_atom": -3.255, "energy_above_hull_meV_per_atom": 56, "band_gap_eV": 1.5, "gap_is_direct": false, "least_direct_gap_eV": 1.55, "density_g_per_cm3": 5.94, "volume_Å3_per_atom": 14.55, "magnetic_order": "ferrimagnetic", "kind_of_order_is_decided_in_this_method": true, "net_moment_μB_per_formula_unit": 2.0, "formation_energy_with_spin_orbit_eV_per_atom": -3.277, "band_gap_with_spin_orbit_eV": 1.56, "dimensions_of_bonding": 3, "is_polar": false, "nearest_neighbours_Å": {"Ni–F": 2.0, "Pu–F": 2.17}, "neighbours": {"Ni": "6 F at 2.00 Å [NiF₆ octahedron]", "Pu": "6 F at 2.17 Å [PuF₆ octahedron]", "F": "1 Ni at 2.00 Å and 1 Pu at 2.17 Å"}, "shortest_distances_of_other_pairs_Å": {"Ni–Pu": 3.9}, "lowest_mixture_of_other_formulas": [{"formula": "PuF4", "space_group": "C2/c", "share_of_atoms": 0.625, "formation_energy_eV_per_atom": -3.913, "structure_is_from": "the Materials Project"}, {"formula": "NiF2", "space_group": "P4_2/mnm", "share_of_atoms": 0.375, "formation_energy_eV_per_atom": -2.309, "structure_is_from": "the Materials Project"}], "energy_above_that_mixture_meV_per_atom": 56}, "structure": {"cell": {"a": 5.179, "c": 15.034}, "sites": [["Ni", "3a", 0, 0, 0], ["Pu", "3b", 0, 0, 0.5], ["F", "18f", 0.015, 0.367, 0.7459]], "relaxed_in": "r²SCAN+U (U = 2.4 eV on Ni)", "before_relaxation": {"source": "a calculated one from the Alexandria database", "space_group": "R-3", "cell": {"a": 5.422, "c": 14.664}, "sites": [["Ni", "3a", 0, 0, 0], ["Pu", "3b", 0, 0, 0.5], ["F", "18f", 0.0144, 0.3874, 0.7473]]}}, "notes_on_the_results": {"notes": ["Through its 6 F, Ni shares corners with 6 Pu. Through its 6 F, Pu shares corners with 6 Ni.", "The formation energy is relative to Ni's fitted energy, distorted δ-Pu (not its usual form, antiferromagnetic in r²SCAN, unlike the real metal) and F₂'s fitted energy.", "Occupations of the d shells' natural orbitals, out of 1 for each spin, with U = 2.4 eV on Ni: Ni, majority 1.00 × 3, 0.99 × 2 and minority 1.00 × 3, 0.10 × 2.", "The band gap is indirect, from Γ to the zone-boundary point k = (0, 0.5, 1). Both edges of the gap belong to the majority spin. The least direct gap within one spin lies at the zone-boundary point k = (0, 0.5, 1). r²SCAN puts the filled 5f levels of plutonium too high and the empty ones too low, so the real gap may be much wider than r²SCAN's, as it was by 1.5 to 2 eV in our tests of three dioxides. Here k is in the reciprocal axes of the conventional cell."]}, "run_times": {"relaxation_and_ground_state": ["The learned potential PET-OMat, first guess at the structure, which DFT may not use (8 atoms): 11 s on 4 vCPUs (AMD EPYC).", "r²SCAN+U single point, 18 runs: from 7 s (8 atoms, 4×4×4 k-mesh, light settings) to 4.6 min (8 atoms, 400 k-points, spin-polarised) on 4 vCPUs, summing to 22 min.", "r²SCAN+U single point, 3 runs (spin-polarised): from 30 s (32 atoms, 16 k-points, light settings) to 2.5 min (16 atoms, 200 k-points) on 16 vCPUs (AMD EPYC), summing to 3.8 min.", "r²SCAN+U single point (32 atoms, 108 k-points, spin-polarised): 4.8 min on 32 vCPUs (AMD EPYC).", "r²SCAN+U relaxation, 2 runs (8 atoms, spin-polarised): 60 s (98 k-points, 2 steps) and 88 s (4×4×4 k-mesh, 9 steps) on 4 vCPUs.", "r²SCAN+U relaxation, 4 runs (spin-polarised): from 89 s (8 atoms, 7×7×7 k-mesh, 9 steps) to 12 min (32 atoms, 24 k-points, 10 steps) on 16 vCPUs (AMD EPYC), summing to 18 min.", "r²SCAN+U relaxation, with its SCF unconverged (8 atoms, 98 k-points, spin-polarised): 47 s on 4 vCPUs (AMD EPYC).", "r²SCAN+U relaxation, with its SCF unconverged (32 atoms, 24 k-points, spin-polarised): 2.2 min on 16 vCPUs (AMD EPYC).", "r²SCAN+U single point, with its SCF unconverged (32 atoms, 108 k-points, spin-polarised): 4.6 min on 16 vCPUs (AMD EPYC).", "r²SCAN+U single point with band energies, 2 runs (8 atoms, 400 k-points, spin-polarised): 57 s (bands at 91 k-points) and 68 s (bands at 33 k-points) on 16 vCPUs (AMD EPYC).", "r²SCAN+U single point with band energies (8 atoms, 4×4×4 k-mesh, bands at 16 k-points, spin-polarised): 41 s on 4 vCPUs (Intel Xeon).", "r²SCAN+U+SOC single point with band energies (8 atoms, 4×4×4 k-mesh, bands at 16 k-points): 72 s on 4 vCPUs (Intel Xeon).", "Together these used 12 vCPU-hours."]}}